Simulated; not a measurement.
{"formula": "NiRhF4", "space_group": "P-1", "property": "altermagnetism and spin splitting", "method": {"name": "r²SCAN+U (U = 2.4 eV on Ni)", "program": "dft", "known_error": "Its classing of a given order agreed with a second analysis for all 137 antiferromagnets in our tests, so it is as sure as the calculated order and structure."}, "notes": ["These values belong to the calculated collinear order, which may well not be the real one, and another order would have others.", "The remaining notes are on the crystal's structure and ground state.", "In our tests on five chlorides and bromides, the gap in r²SCAN with a U was up to 1.5 eV too narrow. We have tested no fluoride, whose gap may be several eV too narrow.", "r²SCAN+U can choose the wrong magnetic order, or give one to a crystal that really has none."], "caution": "The crystal's structure or ground state is in some doubt; see the notes after the results.", "structure": {"cell": {"a": 4.379, "b": 5.163, "c": 6.696, "alpha": 75.42, "beta": 72.5, "gamma": 89.64}, "sites": [["Ni", "2i", 0.051, 0.3004, 0.3698], ["Rh", "2i", 0.3593, 0.1191, 0.865], ["F", "2i", 0.03, 0.8035, 0.8945], ["F", "2i", 0.1827, 0.376, 0.6098], ["F", "2i", 0.2941, 0.9647, 0.3862], ["F", "2i", 0.401, 0.5475, 0.1709]], "relaxed_in": "r²SCAN+U (U = 2.4 eV on Ni)", "starting_structure": "a calculated one from the Alexandria database"}, "values": {"is_altermagnet": false, "largest_spin_moment_within_a_sphere_μB": 1.72}, "ground_state": {"method": "r²SCAN+U", "program": "dft", "energy_above_hull_meV_per_atom": 149, "magnetic_order": "antiferromagnetic", "kind_of_order_is_decided_in_this_method": false}, "notes_on_the_results": {"notes": ["In the calculated order, spins are parallel out to 2.97 Å, and opposed in all of the Ni–Ni pairs at 3.11 Å and in all at 4.38 Å. The real crystal's pattern can be another.", "It isn't an altermagnet, since a translation takes one spin's atoms to the other's, which makes the two spins' bands the same at every k-point. None of the orders that were searched is one.", "The remaining notes are on the crystal's structure and ground state.", "The crystal's relaxation began in space group C2/c with 12 atoms in the primitive cell, and didn't keep that symmetry.", "Against the structure on which the magnetic orders were first compared, the lowest one's relaxation strains the crystal by up to 8.1% and shifts atoms by up to 0.37 Å."]}}